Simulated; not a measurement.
{"formula": "La4Ni3O8", "space_group": "I4/mmm", "property": "a calculation that gave no result", "of": {"calculation": "a slab", "settings": {"faces": 3, "most_electrons": 3000, "hybrid_electrons": 1200, "states": true, "thickness": 12, "hybrid": true}}, "method": {"name": "a slab, for the crystal as relaxed in r²SCAN+U (U = 2.4 eV on Ni)", "program": "dft"}, "notes": ["The remaining notes are on the crystal's structure and ground state.", "In our tests on oxides, the gap in r²SCAN with a U missed measured ones by 0.5 eV on average, and was about as often too wide as too narrow.", "r²SCAN+U can choose the wrong magnetic order, or give one to a crystal that really has none."], "caution": "The crystal's structure or ground state is in some doubt; see the notes after the results.", "structure": {"cell": {"a": 4.026, "c": 25.65}, "sites": [["La", "4e", 0, 0, 0.2993], ["La", "4e", 0, 0, 0.4339], ["Ni", "2a", 0, 0, 0], ["Ni", "4e", 0, 0, 0.1196], ["O", "4c", 0, 0.5, 0], ["O", "4d", 0, 0.5, 0.25], ["O", "8g", 0, 0.5, 0.1252]], "relaxed_in": "r²SCAN+U (U = 2.4 eV on Ni)", "starting_structure": "a measured one from the Crystallography Open Database"}, "ground_state": {"method": "r²SCAN+U", "program": "dft", "energy_above_hull_meV_per_atom": 122, "magnetic_order": "antiferromagnetic"}, "notes_on_the_results": {"notes": ["It was stopped before it finished.", "The remaining notes are on the crystal's structure and ground state.", "The lowest calculated mixture of competing phases rests on the fitted energy of Ni, with which that metal's compounds are usually off by 0.1 eV for each of its atoms, and seldom by over 0.3. Alloys and other metal-rich compounds of Ni are left out in r²SCAN+U, and one of them might lower the mixture."]}, "run_times": {"this_calculation": ["The learned potential PET-OMat, first guess at the structure, which DFT may not use (30 atoms): 8 s on 4 vCPUs (AMD EPYC).", "The learned potential PET-OMat, screening and relaxations of candidate slabs, 6 runs: from 10 s (at most 96 atoms) to 5.5 min (at most 200 atoms, 5 faces) on 16 vCPUs, summing to 14 min.", "HSE06 single point with band energies (30 atoms, 20 k-points, bands at 2 k-points, spin-polarised): 20 min on 16 vCPUs (AMD EPYC).", "r²SCAN+U single point with band energies (30 atoms, 20 k-points, bands at 1 k-point, spin-polarised): 51 s on 4 vCPUs (AMD EPYC).", "r²SCAN+U single point with band energies (30 atoms, 60 k-points, bands at 1 k-point, spin-polarised): 44 s on 16 vCPUs (AMD EPYC).", "r²SCAN+U single point with band energies (60 atoms, 25 k-points, bands at 38 k-points, spin-polarised, cell with vacuum): 16 min on 32 vCPUs (AMD EPYC).", "r²SCAN+U single point, 6 runs (spin-polarised): from 62 s (30 atoms, 75 k-points) to 39 min (60 atoms, 25 k-points, cell with vacuum) on 16 vCPUs, summing to 52 min.", "r²SCAN+U single point, 3 runs (spin-polarised, cell with vacuum): from 15 min (90 atoms, 12 k-points) to 1.8 h (180 atoms, 8 k-points) on 32 vCPUs, summing to 2.5 h.", "r²SCAN+U single point, with its SCF unconverged, 2 runs (60 atoms, 25 k-points, spin-polarised, cell with vacuum): 37 to 56 min each on 16 vCPUs (AMD EPYC).", "r²SCAN+U single point, with its SCF unconverged, 5 runs (spin-polarised, cell with vacuum): from 2.3 h to 4.3 h (both of those: 180 atoms, 8 k-points) on 32 vCPUs, summing to 15 h.", "r²SCAN+U relaxation in a fixed cell, 3 runs (spin-polarised, cell with vacuum): from 7.5 min (30 atoms, 16 k-points, 9 steps) to 2.1 h (90 atoms, 6 k-points, 12 steps) on 16 vCPUs (AMD EPYC), summing to 2.8 h.", "r²SCAN+U relaxation in a fixed cell, 3 runs (6 k-points, spin-polarised, cell with vacuum): from 2.2 h (120 atoms, 14 steps) to 4.5 h (180 atoms, 8 steps) on 32 vCPUs, summing to 9.5 h.", "r²SCAN+U single point, out of memory (60 atoms, 25 k-points, spin-polarised, cell with vacuum): 7 s on 16 vCPUs (AMD EPYC).", "r²SCAN+U single point, out of memory, 4 runs (spin-polarised, cell with vacuum): from 10 s to 80 s (both of those: 180 atoms, 8 k-points) on 32 vCPUs, summing to 2.7 min.", "HSE06 single point (30 atoms, 9 k-points, spin-polarised, cell with vacuum): 49 min on 16 vCPUs (AMD EPYC).", "r²SCAN+U relaxation in a fixed cell, with its SCF unconverged (150 atoms, 6 k-points, spin-polarised, cell with vacuum): 33 min on 32 vCPUs (AMD EPYC).", "r²SCAN+U relaxation in a fixed cell, out of memory (150 atoms, 6 k-points, spin-polarised, cell with vacuum): 24 s on 32 vCPUs (AMD EPYC).", "Together these used 1002 vCPU-hours."]}}